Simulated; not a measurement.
{"formula": "Y4P3", "space_group": "R-3m", "property": "orbital make-up of the electronic states", "method": {"name": "r²SCAN+rVV10, with Löwdin's projections of the states", "program": "our DFT code", "known_error": "In our tests on 61 crystals, our DFT code and VASP agreed within 0.05 eV on a centre and 1 point on a share nine times in ten, but another choice of orbitals often changes a share by 10 to 60% of itself, and typically moves a centre by 0.1 eV, or by 0.3 for an early metal's d and 0.7 for a metal's p."}, "notes": ["Our DFT code projects the states on free atoms' orbitals, made orthogonal by Löwdin's method, and our own script averages over energy, so counts and shares are approximate.", "A shell's centre is the mean energy of the middle 80% of its filled states, over all its element's atoms, and its marks are the means around their 10% and 90% points. Its count includes its share of the bonds, so a formally empty shell has one too.", "Energies are from the Fermi level, and states are counted down to −17 eV. A shell may have gaps between its marks, so its centre is a mean and needn't be a level. Weight in a distant band can pull a mark far out, and the centre too.", "Densities of states are of both spins, and are converged to about 5%, except beside narrow peaks and in dips. Those at the Fermi level are averaged over about 0.1 eV, so beside a steep edge they take in its tail.", "The rest of the states lies in shells that aren't named, such as most elements' outer s, or in no orbital, as between the atoms. Most metals' empty p shells aren't projected on, so their neighbours' counts and shares take in part of that weight.", "The d shell of Y is wide enough to take in part of the neighbours' states, so its weight in the filled states and at the Fermi level can be too high."], "structure": {"cell": {"a": 3.987, "c": 38.052}, "sites": [["Y", "6c", 0, 0, 0.1251], ["Y", "6c", 0, 0, 0.3749], ["P", "3a", 0, 0, 0], ["P", "6c", 0, 0, 0.247]], "relaxed_in": "r²SCAN+rVV10", "starting_structure": "a calculated one from the Alexandria database"}, "values": {"filled_shells": {"Y 4d": {"electrons_per_atom": 2.0, "centre_eV": null, "lower_mark_eV": null, "upper_mark_eV": -0.6}, "P 3p": {"electrons_per_atom": 3.9, "centre_eV": -3.02, "lower_mark_eV": -4.2, "upper_mark_eV": -2.0}}, "states_at_the_fermi_level_per_eV_per_atom": 0.29, "mean_states_per_eV_per_atom_in_ranges_from_the_fermi_level": {"−1.5 to 0 eV": 0.3, "−0.3 to 0 eV": 0.22, "0 to 0.3 eV": 0.51, "0 to 1.5 eV": 0.52}, "shares_at_the_fermi_level_percent": {"Y 4d": 87, "P 3p": 5, "the rest": 7}, "states_at_the_fermi_level_per_eV_per_atom_of_its_element": {"Y 4d": 0.45, "P 3p": 0.037}}, "ground_state": {"method": "r²SCAN+rVV10", "program": "our DFT code", "energy_above_hull_meV_per_atom": 26, "magnetic_order": "none"}, "notes_on_the_results": {"notes": ["Part of Y 4d lies far down, among the s bands, which pull its lower mark down to −8.1 eV, and can pull its centre too, which comes out at −2.76 eV, so neither is given as a value.", "Within 1.5 eV of the Fermi level the density of states, per eV and atom and averaged over about 0.1 eV, is highest (0.81) at +0.70 eV. It stays above half of that from +0.08 to +0.97 eV. Within 1.5 eV of the Fermi level it is lowest (0.020) at −1.25 eV."]}, "run_times": {"this_property": ["Our DFT code, r²SCAN+rVV10 single point with density of states (7 atoms, 10×10×10 k-mesh, 19×19×19 k-mesh for the density of states): 28 s on 16 vCPUs (AMD EPYC)."]}}